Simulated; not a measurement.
{"formula": "LaAl3O6", "space_group": "C2/c", "property": "surface energy and band edges", "of": {"face": "(1 1 -1)", "termination": "La, with Al at 0.77 Å beneath it as cut"}, "method": {"name": "r²SCAN on a slab", "program": "dft"}, "notes": ["The cut isn't flat, but goes round some atoms.", "The cut breaks 15.6 La–O (2.36 to 2.77 Å) and 3.9 Al–O (1.81 Å) bonds per nm², for the two new faces together.", "The slab is bare and stoichiometric. A learned potential (PET-OMat) chose its cut and starting positions, from which r²SCAN relaxed it, with its middle held.", "The remaining notes are on the crystal's structure and ground state.", "The gap in r²SCAN is typically 20 to 30% too narrow, by our tests."], "caution": "Some of these results are doubtful; see the notes after them.", "structure": {"cell": {"a": 10.785, "b": 8.888, "c": 6.23, "beta": 119.04}, "sites": [["La", "4e", 0, 0.1851, 0.25], ["Al", "4e", 0, 0.8084, 0.25], ["Al", "8f", 0.2042, 0.4411, 0.1754], ["O", "8f", 0.103, 0.2841, 0.0214], ["O", "8f", 0.1097, 0.0804, 0.6807], ["O", "8f", 0.1725, 0.4291, 0.4356]], "relaxed_in": "r²SCAN", "starting_structure": "a calculated one from the Alexandria database", "slab": {"atoms": 60, "thickness_A": 15.2, "surface_cell": {"a": 6.99, "b": 7.42, "gamma": 97.7}}}, "values": {"surface_energy_J_per_m2": null, "ionisation_energy_eV": null, "electron_affinity_eV": null}, "ground_state": {"method": "r²SCAN", "program": "dft", "energy_above_hull_meV_per_atom": 103, "magnetic_order": "none"}, "notes_on_the_results": {"notes": ["More than 3.5 Å below the face, neighbouring atoms move 0.5 Å against each other as the slab relaxes, so it may no longer be a piece of this crystal. So its figures are unreliable, and none is given as a value."], "on_the_method": {"known_error": "None applies, since it gives no value."}}, "run_times": {"this_property": ["The learned potential PET-OMat, first guess at the structure, which DFT may not use (20 atoms): 7 s on 4 vCPUs (AMD EPYC).", "The learned potential PET-OMat, screening and relaxations of candidate slabs, 3 runs (at most 128 atoms): from 3.1 min (1 face) to 19 min (14 faces) on 16 vCPUs, summing to 25 min.", "r²SCAN relaxation in a fixed cell (80 atoms, 4 k-points, cell with vacuum, 7 steps): 37 s on 16 vCPUs (Intel Xeon).", "r²SCAN single point (80 atoms, 9 k-points, cell with vacuum): 19 s on 16 vCPUs (AMD EPYC).", "r²SCAN single point (20 atoms, 72 k-points): 25 s on 4 vCPUs (Intel Xeon Platinum 8488C).", "r²SCAN relaxation in a fixed cell, 6 runs (cell with vacuum): from 16 s (40 atoms, 9 k-points, 6 steps) to 47 s (120 atoms, 4 k-points, 7 steps) on 16 vCPUs (AMD EPYC), summing to 2.8 min.", "r²SCAN single point, 7 runs (cell with vacuum): from 12 s (40 atoms, 12 k-points) to 38 s (120 atoms, 9 k-points) on 16 vCPUs (AMD EPYC), summing to 2.2 min.", "r²SCAN single point, 4 runs: from 14 s (20 atoms, 48 k-points) to 23 s (40 atoms, 4 k-points, cell with vacuum) on 4 vCPUs (AMD EPYC), summing to 73 s.", "r²SCAN single point with band energies, 3 runs (cell with vacuum): from 33 s (60 atoms, 12 k-points, bands at 20 k-points) to 70 s (120 atoms, 9 k-points, bands at 14 k-points) on 16 vCPUs (AMD EPYC), summing to 2.5 min.", "r²SCAN single point with band energies, 2 runs (20 atoms, bands at 1 k-point): 10 s (3×3×3 k-mesh) and 11 s (32 k-points) on 4 vCPUs (AMD EPYC).", "HSE06 single point with band energies (20 atoms, 3×3×3 k-mesh, bands at 1 k-point): 13 s on 16 vCPUs (AMD EPYC).", "HSE06 single point, 3 runs (4 k-points, cell with vacuum): from 21 s (40 atoms) to 88 s (80 atoms) on 16 vCPUs (AMD EPYC), summing to 2.3 min.", "Together these used 9.8 vCPU-hours.", "These runs were for 4 cuts of its faces together."]}}